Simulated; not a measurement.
{"material": "amorphous Ge₂₇Te₃₈S₃₅", "family": "selector and phase-change alloys", "design": {"base": "Te", "second": "Ge", "second_percent": 27, "third": "S", "third_percent": 35, "fourth": null, "fourth_percent": 0}, "nominal_atomic_percent": {"Ge": 27.0, "S": 35.0, "Te": 38.0}, "method": "A learned potential (a NEP) cooled 6 melts of about 100 atoms (starting temperature 1200 K) at 0.7 K/ps, under 0.3 GPa, and another, PET-MAD, annealed them. r²SCAN+rVV10 then relaxed each glass's atoms and volume at 0 K. The melts were cooled under a load, which was chosen to bring six trial glasses near their measured densities. So fast a quench leaves more disorder than a real glass has, and the composition may really crystallise or unmix. VASP then calculated the cells in r²SCAN+rVV10 at one k-point, without spin. A cell counts as relaxed if no force is over 0.15 eV/Å. A learned potential proposes how the ions follow a strain or a field, and directions in which it slides are pinned. That can leave one cell's modulus a fifth too high. The moduli are Voigt's averages, an upper bound. Neighbours are counted within 0.4 Å of the sum of their covalent radii but not across four-membered rings, and their means are over the atoms. The mean bond length averages each kind of bond's median. The formation energy is from the elements' crystals and molecules, whose runs had their own cutoff and k-meshes, with no correction. The electrons' responses are plain r²SCAN's. The spectrum is of independent electrons on a finer mesh, with the empty bands raised by HSE06's shift. Tauc's line is fitted where α is 100,000 to 400,000 per cm. The index is at 1550 nm, from that spectrum alone. The index leaves out the defects' absorption, below the Tauc gap or under 0.25 eV in r²SCAN. A nearly gapless cell's index can be a fifth from the others'.", "check_against_measurements": {"summary": "Against measurements on chalcogenide films and glasses, this method's mean error, and its root-mean-square error in a change, were: density 3% low and 4% (32 cases, and 1 with no value); Young's modulus 14% low and 20% (32 cases); index 7% high and 11% (18 cases); dielectric constant κ 4% high and 24% (8 cases, and 2 with no value); Tauc gap 22% low and 29% (27 cases). Over amorphous materials of all sorts, they were 1% high and 2% for 50 bond lengths, and 1% high and 13% for 53 coordination numbers. Between like materials the Tauc gap did no better than predicting no change. There were too few cases to judge dielectric constant κ. No formation energy or thermal conductivity was compared.", "properties": {"density": {"bar": "met", "least_change_taken_as_resolved": "10%"}, "Young's modulus": {"bar": "missed, with an error in a change of 20%, against a bar of 13% and 44% for predicting no change", "least_change_taken_as_resolved": "22%"}, "refractive index": {"bar": "missed, with an error in a change of 11%, against a bar of 3.5% and 22% for predicting no change", "least_change_taken_as_resolved": "13%"}, "mean bond length": {"bar": "missed, with an error in a change of 2.7% among films, against a bar of 2% and 22% for predicting no change", "least_change_taken_as_resolved": "4%"}, "mean coordination number": {"bar": "missed, with an error in a change of 13% (15% among films), against a bar of 10% and 69% for predicting no change", "least_change_taken_as_resolved": "17%"}}, "failed": {"Tauc gap, between like materials": "an error in a change of 29%, against a bar of 9% and 24% for predicting no change"}}, "density_g_per_cm3": {"mean": 4.244, "standard_error": 0.015, "cells": 6}, "youngs_modulus_gpa": null, "refractive_index": {"mean": 3.103, "standard_error": 0.03, "cells": 4}, "static_dielectric_constant": {"mean": 14.449, "standard_error": 2.33, "cells": 2}, "tauc_gap_ev": {"mean": 0.841, "standard_error": 0.063, "cells": 4}, "mean_coordination": {"mean": 2.567, "standard_error": 0.008, "cells": 6}, "mean_bond_length_angstrom": {"mean": 2.443, "standard_error": 0.001, "cells": 6}, "formation_energy_ev_per_atom": {"mean": -0.118, "standard_error": 0.002, "cells": 6}, "reuss_lower_bound_on_youngs_modulus_gpa": null, "neighbours": {"Ge": {"Ge": {"number": 0.086, "median_distance_angstrom": 2.478}, "S": {"number": 2.556, "median_distance_angstrom": 2.24}, "Te": {"number": 1.278, "median_distance_angstrom": 2.621}}, "S": {"Ge": {"number": 1.971, "median_distance_angstrom": 2.24}, "Te": {"number": 0.029, "median_distance_angstrom": 2.431}}, "Te": {"Ge": {"number": 0.908, "median_distance_angstrom": 2.621}, "S": {"number": 0.026, "median_distance_angstrom": 2.431}, "Te": {"number": 1.193, "median_distance_angstrom": 2.787}}}, "spectrum": {"note": "Near and below the gap it includes the defect states that so fast a quench leaves. There one cell's transition can dominate, and so coarse a mesh can exaggerate it.", "photon_energy_ev": [0.3, 0.8, 1.3, 1.8, 2.3, 2.8, 3.3, 3.8], "epsilon_2": [0.0, 0.04, 1.848, 4.939, 6.295, 7.414, 7.51, 7.209]}, "each_cells_hse06_gap_between_levels_at_gamma_ev": [1.073, 0.941, 1.389, 0.855], "hse06_shift_of_the_spectrum_ev": 0.425, "each_cells_refractive_index": [3.097, 3.15, 3.017, 3.144], "notes_on_the_results": {"why_null": "Values of youngs_modulus_gpa and reuss_lower_bound_on_youngs_modulus_gpa that aren't known to be sound are left out.", "remarks": ["Cell 1 gave no response to a field. Its electrons didn't converge along every axis, and its response is left out.", "Cell 2 gave no response to a field. Its ε∞ was very uneven or far too large, as a level in the gap can make it, and is left out.", "HSE06's highest filled and lowest empty levels at Γ may be a defect's.", "HSE06's shift is how much further apart it puts the six levels on each side of the gap, on average, than r²SCAN does.", "Tauc's line is fitted to the cells' mean r²SCAN spectrum of independent electrons, raised by HSE06's shift, where α is 100,000 to 400,000 cm⁻¹.", "The cells that have a spectrum have a mean density of 4.246 g/cm³."]}, "run_times": ["melt and quench on a learned NEP in LAMMPS, and an anneal on PET-MAD-S 1.6, 6 runs (100 atoms): 1,091 to 1,186 s each on 4 vCPUs (AMD EPYC).", "r²SCAN+rVV10 relaxation in VASP, 6 runs (100 atoms): 667 to 1,399 s each on 16 vCPUs (AMD EPYC, Intel Xeon).", "r²SCAN response to a field in VASP, 4 runs (100 atoms): 1,172 to 3,529 s each on 16 vCPUs (AMD EPYC, Intel Xeon).", "r²SCAN+rVV10 force constants in VASP, 4 runs (100 atoms): 523 to 760 s each on 16 vCPUs (AMD EPYC, Intel Xeon).", "r²SCAN+rVV10 elastic constants in VASP, 6 runs (100 atoms): 725 to 2,017 s each on 16 vCPUs (AMD EPYC, Intel Xeon).", "HSE06 levels in VASP, 4 runs (100 atoms): 158 to 250 s each on 16 vCPUs (AMD EPYC, Intel Xeon).", "r²SCAN optical spectrum in VASP, 4 runs (100 atoms): 525 to 1,304 s each on 16 vCPUs (AMD EPYC, Intel Xeon)."]}